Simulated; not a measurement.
{"formula": "Co(IO3)2·4H2O", "space_group": "P2_1/c", "property": "orbital make-up of the electronic states", "method": {"name": "r²SCAN+rVV10, with Löwdin's projections of the states", "program": "our DFT code", "known_error": "In our tests on 61 crystals, our DFT code and VASP agreed within 0.05 eV on a centre and 1 point on a share nine times in ten, but another choice of orbitals often changes a share by 10 to 60% of itself, and typically moves a centre by 0.1 eV, or by 0.3 for an early metal's d and 0.7 for a metal's p."}, "notes": ["Our DFT code projects the states on free atoms' orbitals, made orthogonal by Löwdin's method, and our own script averages over energy, so counts and shares are approximate.", "A shell's centre is the mean energy of the middle 80% of its filled states, over all its element's atoms, and its marks are the means around their 10% and 90% points. Its count includes its share of the bonds, so a formally empty shell has one too.", "What a shell has below the lowest energy that is counted, as in the 2s bands of N, O and F, is left out, so its count can be short.", "Energies are from the valence-band top, and states are counted down to −12 eV. A shell may have gaps between its marks, so its centre is a mean and needn't be a level. Weight in a distant band can pull a mark far out, and the centre too.", "The shares of the highest filled and the lowest empty state are means over any states that are degenerate with them. Those within 0.3 eV can differ, since a flatter band nearby can outweigh that state.", "The rest of the states lies in shells that aren't named, such as most elements' outer s, or in no orbital, as between the atoms. Most metals' empty p shells aren't projected on, so their neighbours' counts and shares take in part of that weight.", "These states are calculated without spin–orbit coupling, which would split I 5p.", "The remaining notes are on the crystal's structure and ground state.", "Without a U, the gap in r²SCAN+rVV10 of a compound with moments on an open d shell can be several times too narrow.", "r²SCAN+rVV10 can choose the wrong magnetic order, or give one to a crystal that really has none."], "caution": "The crystal's structure or ground state is in some doubt; see the notes after the results.", "structure": {"cell": {"a": 8.325, "b": 6.277, "c": 8.364, "beta": 99.62}, "sites": [["Co", "2a", 0, 0, 0], ["H", "4e", 0.01, 0.1172, 0.3113], ["H", "4e", 0.1598, 0.5101, 0.261], ["H", "4e", 0.2684, 0.613, 0.728], ["H", "4e", 0.2799, 0.7198, 0.5568], ["I", "4e", 0.3399, 0.1854, 0.5339], ["O", "4e", 0.0659, 0.5866, 0.2898], ["O", "4e", 0.1186, 0.2131, 0.4816], ["O", "4e", 0.2412, 0.5937, 0.6099], ["O", "4e", 0.3447, 0.5789, 0.9415], ["O", "4e", 0.3492, 0.1073, 0.744]], "relaxed_in": "r²SCAN+rVV10", "starting_structure": "a measured one from the Crystallography Open Database"}, "values": {"filled_shells": {"Co 3d": {"electrons_per_atom": 7.2, "centre_eV": -1.74, "lower_mark_eV": -5.2, "upper_mark_eV": 0.0}, "H 1s": {"electrons_per_atom": 0.3, "centre_eV": -8.71, "lower_mark_eV": -9.5, "upper_mark_eV": -5.5}, "I 5p": {"electrons_per_atom": 2.2, "centre_eV": -6.67, "lower_mark_eV": -7.9, "upper_mark_eV": -3.7}, "O 2p": {"electrons_per_atom": 4.9, "centre_eV": -4.66, "lower_mark_eV": -8.5, "upper_mark_eV": -2.6}}, "shares_within_0.3_eV_of_the_valence_band_top_percent": {"Co 3d": 92, "O 2p": 5, "I 5p": 1, "the rest": 1}, "shares_within_0.3_eV_of_the_conduction_band_bottom_percent": {"Co 3d": 90, "O 2p": 5, "I 5p": 3, "the rest": 2}, "shares_of_the_highest_filled_state_percent": {"Co 3d": 90, "O 2p": 7, "I 5p": 1, "the rest": 1}, "shares_of_the_lowest_empty_state_percent": {"Co 3d": 80, "I 5p": 9, "O 2p": 7, "H 1s": 1, "the rest": 3}, "other_spins_edge_below_the_valence_band_top_eV": 0.72, "other_spins_edge_above_the_conduction_band_bottom_eV": 0.5, "top_and_bottom_have_opposite_spins": false}, "ground_state": {"method": "r²SCAN+rVV10", "program": "our DFT code", "energy_above_hull_meV_per_atom": 10, "magnetic_order": "ferromagnetic", "kind_of_order_is_decided_in_this_method": false}, "notes_on_the_results": {"notes": ["The remaining notes are on the crystal's structure and ground state.", "Its volume ends 6% smaller than in the measured structure from which it began. The calculation leaves out thermal and zero-point expansion.", "Learned potentials relaxed some other structures of this formula and put them higher, and DFT didn't calculate them, so one may still be lower.", "The magnetic order is undecided, since the lowest states are too close to rank with confidence."]}, "run_times": {"this_property": ["Our DFT code, r²SCAN+rVV10 single point with density of states (42 atoms, 36 k-points, 441-point k-mesh for the density of states, spin-polarised): 4.3 min on 16 vCPUs (Intel Xeon)."]}}